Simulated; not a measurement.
{"material": "amorphous SiO₂/largely crystalline HfO₂ with an oxide layer of 50% Ba and 50% P", "family": "dipole layers between amorphous silica and largely crystalline hafnia", "design": {"dopant": "P", "codopant": "Ba", "share": 50}, "added_cations_1e14_per_cm2": {"Ba": 3.63, "P": 3.63}, "method": "Learned potentials made this structure. NEP89 quenched the two films, and PET-MAD relaxed them, and then, with every mass set to 25 u, melted the middle of the stack at 5000 K, held it at 3200 K for 4.5 ps, cooled it to 1400 K in 9 ps and then to 100 K, and relaxed it. r²SCAN at 500 eV (PAW, Γ point, dipole correction) then relaxed it for up to 12 steps, towards 0.12 eV/Å. Atoms tagged 0 stayed where the potentials put them, and those tagged 2 moved as one body. The undoped stacks' and crystalline oxides' values were calculated beforehand in the DFT code, with the same PAW files. A threshold shift is the vacuum step of a blank, which is the same stack with a layer of HfO₂, less this stack's. In trials with P alone, no chain of bonds joined the silica to the hafnia in 3 of 16 cells. The shift of such a cell is that of two separate faces with the oxide between them, and not of a bonded gate stack.", "check_against_measurements": "This method missed its check: for six elements, differences between mean shifts were 0.32 V off, where 0.25 was allowed and predicting no change gives 0.44. That supports a large change's direction, and not its size. The other quantities are unchecked. No measured shift was compared for Ba. No measured shift was compared for P.", "limits": "There is no silicon channel, gate metal or fixed charge, and the layer was put at the interface by hand. The potentials have no explicit long-range electrostatics. PET-MAD's energies favour large dipoles more than r²SCAN's do, so it probably exaggerates differences between layers. The slab's free faces can set its gap. The melt's height is fixed by an assumed volume for each oxide, which the added thickness mostly repeats.", "note": "This is one small glass. Its step scatters from glass to glass by 0.6 to 1.2 V, depending on the layer, so only the mean of many is a prediction. A state's shares are as the DFT code divides it among the atoms, and another division would give other shares.", "zero_of_the_shifts": "The blank only adds HfO₂ to HfO₂, which should shift nothing, yet its vacuum step lies 0.26 ± 0.05 V from that of the stack with no layer, for an unknown cause. So the zero of these shifts is unsure by about that much, and those from the blank were mostly more negative than the measured ones.", "threshold_shift_of_all_cells_V": {"mean": -0.84, "standard_error": 0.082, "cells": 128, "mean_from_the_stack_with_no_layer": -0.575}, "r2SCAN": {"vacuum_step_hafnia_less_silica_eV": -2.648, "slab_gap_eV": 3.034, "highest_filled_state_shares": {"O": 0.94, "Si": 0.05, "Hf": 0.0, "Ba": 0.02, "P": 0.0}, "lowest_empty_state_shares": {"O": 0.4, "Si": 0.0, "Hf": 0.6, "Ba": 0.0, "P": 0.0}, "threshold_shift_V": 0.958, "largest_force_left_eV_per_angstrom": 0.068, "dopants": {"Ba": {"effective_coordination_number": 4.96, "oxygen_bond_angstrom": 2.675, "share_of_its_oxygens_on_Si": 0.35, "share_of_its_oxygens_on_Hf": 0.29}, "P": {"effective_coordination_number": 3.91, "oxygen_bond_angstrom": 1.539, "share_of_its_oxygens_on_Si": 0.0, "share_of_its_oxygens_on_Hf": 0.62}}, "Si_O_Si_bridges": 47, "oxygens_on_one_Si": 3, "O_O_bonds": 0}, "structure_from_the_learned_potentials": {"cell_angstrom": [10.5, 10.5, 30.0], "elements": "O O O O O O O O O Si O O Si Si O Si Si Si O O O O O O O Si O O O O O Si O O O O O O O O O O Si Si Si O Si O O O Si O O O Si Si O O Si Si Si O Si O Si Si O O Si O Si Si O Hf O O O O O O O Hf Hf O O O Hf Hf O Hf O O O Hf Hf O Hf O O O Hf O O O O O O Hf O O O O Hf O O Hf O Hf Hf O O O O Hf O Hf O O O O O Hf O Hf Hf O Hf Hf O Hf O Hf O O O Ba O O O O O O P Ba Ba P O P O O O Ba O O P O", "tags": "1001000100101011101011011101100011011110001100100000001011101111101100002221211212211121211222111111121212112122211111221221121112222212212221221111111111111111111111", "positions_angstrom": [[2.014, 4.046, 12.041], [7.977, 2.748, 6.865], [0.426, 9.484, 7.447], [10.171, 10.229, 12.045], [2.584, 2.646, 5.737], [4.185, 0.449, 6.199], [9.515, 9.741, 5.261], [1.735, 5.728, 9.955], [2.039, 4.202, 7.764], [7.746, 1.691, 8.06], [9.812, 2.429, 11.795], [6.371, 1.012, 7.604], [2.263, 1.038, 9.465], [0.568, 9.525, 5.821], [5.873, 4.538, 13.322], [5.355, 5.211, 9.628], [1.508, 5.535, 11.564], [9.56, 9.828, 8.235], [5.583, 0.572, 10.191], [1.297, 8.131, 5.323], [8.601, 6.101, 10.131], [3.15, 10.207, 9.704], [8.597, 4.931, 5.623], [9.494, 9.296, 9.734], [7.522, 2.179, 9.579], [2.661, 2.59, 11.836], [0.085, 3.268, 6.235], [9.599, 7.917, 11.935], [5.928, 6.545, 10.271], [8.351, 9.051, 7.48], [9.152, 0.88, 8.065], [5.559, 10.349, 6.857], [4.039, 2.65, 12.721], [10.408, 5.451, 11.897], [2.138, 6.81, 7.499], [2.954, 2.293, 10.257], [0.753, 0.924, 9.998], [6.516, 2.358, 11.984], [2.17, 6.58, 12.56], [9.245, 4.48, 8.207], [2.243, 1.184, 7.89], [7.773, 6.522, 7.575], [9.121, 6.389, 11.638], [5.992, 7.775, 11.282], [9.147, 3.828, 6.699], [1.614, 5.299, 5.441], [5.35, 3.472, 12.206], [8.038, 7.598, 5.238], [1.598, 0.23, 5.488], [6.657, 4.666, 8.834], [1.607, 3.85, 6.245], [4.051, 5.562, 8.757], [10.165, 6.702, 6.603], [6.602, 9.758, 5.717], [6.912, 1.293, 10.786], [1.216, 6.734, 6.164], [1.71, 1.371, 12.342], [8.008, 5.852, 12.724], [4.717, 9.819, 9.624], [2.69, 1.112, 6.32], [6.581, 6.037, 13.502], [5.702, 7.197, 12.778], [8.882, 9.339, 11.252], [4.78, 8.711, 10.796], [0.218, 1.193, 11.544], [8.066, 5.465, 8.755], [4.959, 4.189, 10.823], [7.946, 0.264, 11.405], [8.619, 6.443, 6.202], [5.19, 9.317, 8.088], [2.451, 5.576, 8.512], [8.099, 9.102, 5.868], [5.609, 3.903, 22.945], [4.14, 7.404, 24.332], [2.844, 2.157, 24.707], [4.379, 8.967, 20.382], [5.286, 9.153, 24.758], [6.973, 2.188, 21.085], [5.506, 2.731, 17.185], [8.139, 3.905, 22.755], [4.289, 2.221, 20.807], [6.726, 5.653, 23.236], [1.475, 2.156, 23.232], [4.209, 5.688, 20.701], [7.053, 5.561, 21.148], [0.436, 8.784, 17.243], [1.477, 9.155, 23.23], [0.534, 5.755, 19.317], [0.038, 2.153, 24.759], [5.94, 9.309, 19.091], [1.615, 3.954, 19.229], [2.845, 9.158, 24.705], [2.843, 5.66, 24.706], [4.14, 0.403, 24.335], [8.327, 3.952, 20.706], [7.097, 0.532, 19.076], [3.129, 4.012, 20.627], [8.289, 3.449, 16.473], [4.383, 3.826, 18.902], [1.968, 7.325, 19.118], [6.857, 6.975, 16.961], [2.89, 7.405, 22.748], [9.895, 7.771, 19.744], [5.284, 5.653, 24.758], [1.809, 9.211, 21.07], [8.094, 5.656, 24.711], [9.539, 2.306, 20.694], [3.194, 0.426, 20.594], [0.359, 3.906, 22.946], [5.732, 8.673, 17.23], [0.36, 7.406, 22.945], [0.038, 9.155, 24.758], [9.39, 7.405, 24.338], [0.61, 2.867, 14.998], [1.755, 2.033, 21.015], [5.721, 2.165, 19.326], [9.532, 5.531, 20.654], [0.763, 9.125, 19.206], [4.138, 3.903, 24.336], [8.14, 0.405, 22.753], [0.623, 1.763, 17.232], [8.096, 2.157, 24.712], [8.141, 7.404, 22.753], [0.548, 2.072, 19.26], [1.69, 5.687, 21.12], [6.727, 2.155, 23.238], [7.324, 9.196, 21.005], [4.592, 0.523, 18.937], [7.359, 3.483, 18.9], [2.889, 0.406, 22.749], [5.612, 0.405, 22.945], [9.392, 0.404, 24.336], [0.361, 0.405, 22.941], [1.475, 5.657, 23.232], [3.184, 7.323, 20.714], [5.286, 2.154, 24.762], [6.728, 9.155, 23.235], [8.34, 0.568, 20.655], [5.614, 7.404, 22.944], [9.39, 3.904, 24.339], [8.095, 9.158, 24.71], [8.152, 7.211, 20.612], [2.887, 3.905, 22.751], [0.037, 5.655, 24.76], [6.93, 7.514, 19.08], [1.74, 5.082, 14.888], [9.698, 3.871, 18.623], [3.433, 3.96, 16.534], [9.952, 0.14, 19.566], [9.504, 0.967, 15.358], [8.746, 7.756, 16.596], [7.412, 8.463, 11.17], [8.366, 4.079, 17.793], [8.585, 2.883, 13.872], [1.438, 8.943, 13.309], [0.375, 1.49, 15.672], [1.966, 0.409, 19.002], [4.694, 4.06, 17.359], [6.756, 6.394, 15.04], [1.49, 0.498, 15.24], [0.326, 7.409, 15.138], [3.431, 1.043, 16.626], [0.213, 6.267, 17.32], [8.113, 5.573, 17.884], [10.272, 7.564, 16.544], [5.436, 5.375, 17.206]]}, "structure_after_r2SCAN": {"cell_angstrom": [10.5, 10.5, 30.0], "elements": "O O O O O O O O O Si O O Si Si O Si Si Si O O O O O O O Si O O O O O Si O O O O O O O O O O Si Si Si O Si O O O Si O O O Si Si O O Si Si Si O Si O Si Si O O Si O Si Si O Hf O O O O O O O Hf Hf O O O Hf Hf O Hf O O O Hf Hf O Hf O O O Hf O O O O O O Hf O O O O Hf O O Hf O Hf Hf O O O O Hf O Hf O O O O O Hf O Hf Hf O Hf Hf O Hf O Hf O O O Ba O O O O O O P Ba Ba P O P O O O Ba O O P O", "tags": "1001000100101011101011011101100011011110001100100000001011101111101100002221211212211121211222111111121212112122211111221221121112222212212221221111111111111111111111", "positions_angstrom": [[1.982, 3.926, 11.981], [7.977, 2.748, 6.865], [0.426, 9.484, 7.447], [10.171, 10.172, 12.054], [2.584, 2.646, 5.737], [4.185, 0.449, 6.199], [9.515, 9.741, 5.261], [1.724, 5.704, 9.942], [2.039, 4.202, 7.764], [7.746, 1.691, 8.06], [9.892, 2.36, 11.808], [6.371, 1.012, 7.604], [2.282, 0.966, 9.448], [0.568, 9.525, 5.821], [5.812, 4.53, 13.284], [5.342, 5.17, 9.631], [1.547, 5.449, 11.537], [9.56, 9.828, 8.235], [5.587, 0.517, 10.22], [1.297, 8.131, 5.323], [8.626, 6.108, 10.11], [3.157, 10.131, 9.683], [8.597, 4.931, 5.623], [9.478, 9.291, 9.736], [7.522, 2.143, 9.597], [2.68, 2.492, 11.804], [0.085, 3.268, 6.235], [9.556, 7.878, 11.956], [5.912, 6.437, 10.401], [8.351, 9.051, 7.48], [9.152, 0.88, 8.065], [5.559, 10.349, 6.857], [4.035, 2.623, 12.726], [10.459, 5.451, 11.884], [2.138, 6.81, 7.499], [3.0, 2.2, 10.242], [0.775, 0.838, 9.987], [6.518, 2.314, 12.007], [2.328, 6.414, 12.525], [9.245, 4.48, 8.207], [2.243, 1.184, 7.89], [7.773, 6.522, 7.575], [9.147, 6.334, 11.617], [6.005, 7.735, 11.316], [9.147, 3.828, 6.699], [1.614, 5.299, 5.441], [5.35, 3.43, 12.178], [8.038, 7.598, 5.238], [1.598, 0.23, 5.488], [6.657, 4.666, 8.834], [1.607, 3.85, 6.245], [4.051, 5.562, 8.757], [10.165, 6.702, 6.603], [6.602, 9.758, 5.717], [6.912, 1.252, 10.798], [1.216, 6.734, 6.164], [1.763, 1.254, 12.318], [8.027, 5.744, 12.651], [4.729, 9.768, 9.629], [2.69, 1.112, 6.32], [6.648, 5.954, 13.472], [5.807, 7.214, 12.861], [8.87, 9.31, 11.254], [4.785, 8.648, 10.798], [0.272, 1.105, 11.532], [8.066, 5.465, 8.755], [4.945, 4.079, 10.77], [7.934, 0.241, 11.484], [8.619, 6.443, 6.202], [5.19, 9.317, 8.088], [2.451, 5.576, 8.512], [8.099, 9.102, 5.868], [6.249, 3.395, 22.834], [4.779, 6.896, 24.221], [3.484, 1.649, 24.596], [4.93, 8.497, 20.317], [5.926, 8.646, 24.647], [7.566, 1.696, 20.972], [6.097, 2.206, 17.031], [8.779, 3.397, 22.644], [4.894, 1.723, 20.704], [7.366, 5.146, 23.125], [2.115, 1.649, 23.121], [4.801, 5.173, 20.491], [7.638, 5.047, 21.042], [0.903, 8.285, 17.155], [2.116, 8.648, 23.119], [1.086, 5.263, 19.242], [0.677, 1.646, 24.648], [6.474, 8.849, 19.014], [2.162, 3.449, 19.152], [3.485, 8.65, 24.594], [3.483, 5.152, 24.595], [4.779, -0.104, 24.224], [8.914, 3.463, 20.587], [7.666, 0.034, 18.968], [3.718, 3.499, 20.497], [8.829, 3.341, 16.353], [4.856, 3.213, 18.72], [2.535, 6.83, 19.004], [7.304, 6.504, 16.941], [3.529, 6.898, 22.637], [10.464, 7.268, 19.654], [5.924, 5.145, 24.647], [2.388, 8.707, 20.961], [8.734, 5.148, 24.6], [10.117, 1.809, 20.587], [3.774, -0.072, 20.477], [0.999, 3.398, 22.835], [6.206, 8.195, 17.184], [1.0, 6.898, 22.834], [0.678, 8.647, 24.647], [10.03, 6.897, 24.227], [0.965, 2.534, 14.978], [2.359, 1.527, 20.919], [6.298, 1.657, 19.195], [10.139, 5.037, 20.632], [1.331, 8.619, 19.098], [4.778, 3.395, 24.225], [8.779, -0.103, 22.642], [1.078, 1.342, 17.178], [8.736, 1.649, 24.602], [8.781, 6.896, 22.642], [1.114, 1.57, 19.178], [2.309, 5.198, 21.016], [7.367, 1.648, 23.127], [7.919, 8.705, 20.925], [5.138, 0.04, 18.82], [7.928, 2.966, 18.771], [3.529, -0.102, 22.638], [6.251, -0.102, 22.834], [10.032, -0.104, 24.225], [1.0, -0.103, 22.83], [2.114, 5.149, 23.121], [3.771, 6.806, 20.586], [5.926, 1.646, 24.651], [7.367, 8.647, 23.124], [8.911, 0.068, 20.545], [6.253, 6.896, 22.833], [10.029, 3.397, 24.228], [8.735, 8.65, 24.599], [8.712, 6.7, 20.487], [3.527, 3.398, 22.64], [0.676, 5.148, 24.649], [7.382, 7.053, 19.053], [2.243, 4.704, 14.715], [10.238, 3.451, 18.562], [4.036, 3.439, 16.317], [10.529, -0.376, 19.502], [9.911, 0.584, 15.354], [9.199, 7.237, 16.56], [7.397, 8.455, 11.123], [8.908, 3.736, 17.76], [8.701, 2.375, 13.905], [1.392, 8.715, 13.266], [0.783, 1.148, 15.609], [2.526, -0.088, 18.883], [5.251, 3.512, 17.204], [6.938, 6.19, 15.02], [1.894, 0.166, 15.143], [0.723, 6.907, 15.064], [3.903, 0.57, 16.483], [0.695, 5.778, 17.261], [8.62, 5.197, 18.08], [10.726, 7.054, 16.481], [6.004, 4.827, 17.175]]}, "run_times": ["melt and quench of 2 cells with the learned potential PET-MAD, 64 runs (166 atoms): 2,567 to 7,205 s each on 4 vCPUs (AMD EPYC, Intel Xeon).", "r²SCAN relaxation, 128 runs (166 atoms): 124 to 1,775 s each on 16 vCPUs (AMD EPYC, Intel Xeon).", "HSE06 single point, 4 runs (166 atoms): 391 to 830 s each on 16 vCPUs (AMD EPYC)."]}